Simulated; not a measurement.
{"subject": "Diffusion of one Si adatom on Zn(0001)", "series": ["Adatoms on Zn(0001), in which the adatom changes", "Si adatoms on metals' close-packed faces, in which the substrate's metal changes"], "substrate": "The cell has Zn₆₄ and one adatom, in 10.38 × 10.38 Å at 60°, and is 22.8 Å high. It was cut from the hcp crystal (a = 2.594 Å in r²SCAN+rVV10, and r²SCAN+rVV10's c/a of 1.881), with close-packed rows along x, and its lowest 32 atoms are held. The clean slab was relaxed in each semilocal method, also from one random shake, which found nothing lower by over 0.02 eV. No other reconstruction was tried, whatever the real face does.", "method": {"r²SCAN+rVV10": "Plane-wave PAW in the DFT code, with a cutoff of 450 eV (the middle of a smooth one), 3 × 3 k-points centred on Γ, Gaussian smearing of 0.15 eV extrapolated to zero, and a dipole correction. Sites and saddles were run without spin, unless a test of each found a lower magnetic state. Each site and saddle is converged to 0.03 eV/Å on DFT's own forces, and each saddle's DFT curvature along its path is negative or nearly zero, unless a doubt says otherwise. Forces had an SCF tolerance of 1e-6 eV an atom, which is looser than the default. Each energy had the default, and the program's search for lower electronic states.", "PBEsol": "Converged in the same way at its own lattice constant (+0.1%), with a cutoff of 420 eV. Its points began at r²SCAN+rVV10's, and it had no search of its own for other sites or paths.", "RPBE": "Converged in the same way at its own lattice constant (+3.2%), with a cutoff of 420 eV. Its points began at r²SCAN+rVV10's, and it had no search of its own for other sites or paths.", "search": "The learned potential PET-MAD-S v1.6.0 and then PET-OMAD-S v1.0.0, corrected to this case's 21 r²SCAN+rVV10 points, proposed the structures. From 6 unlike places it found 1 site and traced 2 paths between sites, and 2 exchanges with one surface atom, of which DFT followed the lowest if it came within about 0.6 eV of the hops. Every energy here is DFT's, but which sites a saddle joins, and the stability of each point in other directions, rest on that corrected potential. An exchange that DFT didn't follow can still end far below the adatom's lowest site.", "left_out": "The energies have no zero-point or thermal part, and no spin–orbit coupling. The cell is neutral, and the surface has no defects but those named."}, "known_errors": ["Against 87 measured barriers on flat faces, mostly of metals, r²SCAN+rVV10's median error is 26% (0.08 eV), more often too high than too low, which misses our mark of 20%. Between cases that share an adatom or a substrate and differ by over 0.1 eV, it has the right order in 169 of 186 pairs, with a mean error of 47% of the mean difference. The measurements have errors too, and those of different laboratories sometimes differ severalfold. On the 67 that all three have, the median errors are 25% in r²SCAN+rVV10, 26% in PBEsol and 19% in RPBE.", "Against 26 measured adsorption energies of metal atoms, nearly all on metals, r²SCAN+rVV10's median error is 26% (0.53 eV; always guessing the measured median gives 15%), and it binds too strongly in 21. That misses our mark of 10%.", "A harder search from other starts, begun on another potential, was made for 24 random cases of this sort. It changed none of 31 barriers by over 0.03 eV, and 2 more had a value in only one of the searches. Rearranged structures are only met by chance, and it met one over 0.1 eV below the usual search's lowest in 1 of those cases. In one its lowest site was 1.6 eV (20%) higher.", "In 15 random cases on flat metals, two more layers with a finer k-mesh and more vacuum changed barriers by a mean of 0.01 eV (2% of their mean size) and at most 0.03 eV, and adsorption energies by a mean of 0.04 eV (1% or less of their mean size) and at most 0.14 eV. In 1 case the larger cell gave no barrier. In one more the two cells' lowest sites were unlike structures, 2.8 eV apart.", "In 11 random cases on flat metals, a wider cell changed barriers by a mean of 0.01 eV (3% of their mean size) and at most 0.07 eV, and adsorption energies by a mean of 0.04 eV (1% of their mean size) and at most 0.11 eV. In one more the two cells' lowest sites were unlike structures, 1.1 eV apart."], "meanings": "An adsorption energy is from the clean slab and the free atom, and is negative where the atom binds. A barrier for hopping is the highest saddle on the lowest route that was found from the adatom's lowest site to a copy of it, less that site's energy. A structure counts as rearranged, and not as a site, if an atom of the slab has left its place, or if the adatom lies over 2 Å below where it would touch the slab from above (by covalent radii).", "energies_eV": {"barrier for hopping, in the easiest direction": {"r²SCAN+rVV10": 0.151, "PBEsol": 0.144, "RPBE": 0.119}, "adsorption energy": {"r²SCAN+rVV10": -3.195, "PBEsol": -3.459, "RPBE": -2.793}}, "agreement_between_methods": ["The barrier for hopping spans 0.032 eV among these 3 methods, or 23% of their mean size.", "The adsorption energy spans 0.666 eV among these 3 methods, or 21% of their mean size.", "They agree on the sign of each energy that more than one of them gives."], "rates_per_second": {"about": "At 25, 100, 250 and 400 °C, for crossing one copy of that saddle from the site that its barrier counts from, by transition-state theory with no tunnelling or recrossing. Every method takes r²SCAN+rVV10's prefactors, which treat the adatom alone, on a held slab, as a quantum harmonic oscillator. The prefactors haven't been checked against measurements, and an error of 0.1 eV in a barrier changes a rate 49-fold at 25 °C and 5.6-fold at 400 °C.", "hopping, in the easiest direction": {"prefactor": "5.1e12, 5.0e12, 5.0e12, 5.0e12 (from vibrations of 5.3, 5.3 and 8.5 THz at the site, and 5.7 and 8.5 THz across the saddle)", "note": "The barrier is under 3 kT from 250 °C in RPBE, and from 400 °C in r²SCAN+rVV10 and PBEsol. The motion is then no longer by separate hops, and the rate is only a scale.", "r²SCAN+rVV10": "1.4e10, 4.6e10, 1.8e11, 3.7e11", "PBEsol": "1.9e10, 5.7e10, 2.1e11, 4.2e11", "RPBE": "5.0e10, 1.2e11, 3.6e11, 6.4e11", "fastest_over_slowest": "3.5, 2.7, 2, 1.7"}}, "routes_in_r²SCAN+rVV10": {"barrier for hopping, in the easiest direction": "Routes of this height span the whole plane. On the corrected potential one of them has 2 moves, of 1.4 and 1.2 Å, and advances by (-1.3, 2.2) Å."}, "sites_and_saddles_in_r²SCAN+rVV10": {"lowest site": {"place": "a bridge", "nearest_neighbours_A": "2 Zn at 2.43, 1 Zn at 2.49, 1 Zn at 2.57", "height_over_the_clean_slab's_outermost_atom_A": 1.85, "most_displaced_atom_of_the_slab": "Zn, by 0.58 Å", "adatom's_Bader_charge_e": -0.19, "adatom's_Hirshfeld_moment_muB": 0.0, "change_in_the_work_function_eV": 0.47, "atoms_around_the_adatom_A": "Si 0.00 0.00 0.00; Zn 1.42 -0.04 -1.97; Zn -1.42 -0.04 -1.97; Zn 0.00 2.15 -1.26; Zn 0.00 -2.19 -1.34; Zn 2.62 2.22 -1.86; Zn -2.62 2.22 -1.86; Zn 2.63 -2.32 -1.89; Zn -2.63 -2.32 -1.89"}, "saddle of the hop": {"energy_over_the_lowest_site_eV": 0.151, "place": "0.6 Å from an fcc hollow (above no atom of the second layer)", "nearest_neighbours_A": "1 Zn at 2.39, 2 Zn at 2.45", "height_over_the_clean_slab's_outermost_atom_A": 1.82, "most_displaced_atom_of_the_slab": "Zn, by 0.40 Å", "adatom's_Bader_charge_e": -0.14, "adatom's_Hirshfeld_moment_muB": 0.0, "change_in_the_work_function_eV": 0.43, "adatom's_rough_share_of_the_motion_along_the_path": 0.52, "atoms_around_the_adatom_A": "Si 0.00 0.00 0.00; Zn 0.85 0.49 -2.18; Zn -0.64 -1.89 -1.43; Zn -1.95 0.39 -1.43; Zn 1.98 -1.77 -1.57; Zn -0.55 2.60 -1.57; Zn 3.38 0.44 -1.88; Zn 2.07 2.71 -1.88; Zn -3.21 -1.86 -1.87"}}, "clean_surface": {"work_function_eV": {"r²SCAN+rVV10": 3.97, "PBEsol": 3.94, "RPBE": 3.68}, "top_layer's_d_band_centre_from_the_Fermi_level_eV": {"r²SCAN+rVV10": {"Zn": -7.55}}}, "free_atom": {"moment_muB": {"r²SCAN+rVV10": 2.0, "PBEsol": 2.0, "RPBE": 2.0}}, "run_times": ["r²SCAN+rVV10 relaxation of a bulk metal in the DFT code (2 atoms): 10 s on 8 vCPUs (AMD EPYC).", "r²SCAN+rVV10 relaxation of a clean slab (64 atoms): 138 s on 16 vCPUs (AMD EPYC).", "search for sites and paths on the learned potential PET-MAD-S v1.6.0 (65 atoms): 259 s on 8 vCPUs (Intel Xeon).", "r²SCAN+rVV10 single points that steer the search in the DFT code, 5 runs (65 atoms): 11 to 19 s each on one H100.", "search for sites and paths on the learned potential PET-OMAD-S v1.0.0, corrected to the DFT points so far, 3 runs (65 atoms): 150 to 275 s each on 8 vCPUs (AMD EPYC, Intel Xeon).", "r²SCAN+rVV10 points that settle a minimum, and its search for lower states, in the DFT code (65 atoms): 25 s on one H100.", "r²SCAN+rVV10 points that settle a saddle, and its search for lower states, in the DFT code, 2 runs (65 atoms): 27 to 28 s each on one H100.", "r²SCAN+rVV10 single point of a clean slab, with the search for lower states, in the DFT code (64 atoms): 156 s on 16 vCPUs (AMD EPYC).", "r²SCAN+rVV10 states of a free atom in the DFT code (1 atoms): 172 s on 8 vCPUs (AMD EPYC).", "r²SCAN+rVV10 single points for the adatom's vibrations in the DFT code, 2 runs (65 atoms): 18 to 26 s each on one H100.", "PBEsol relaxation of a bulk metal in the DFT code (2 atoms): 8 s on 8 vCPUs (AMD EPYC).", "PBEsol relaxation of a clean slab, 2 runs (64 atoms): 14 to 156 s each on 16 vCPUs (AMD EPYC).", "PBEsol single point of a clean slab, with the search for lower states, in the DFT code (64 atoms): 84 s on 16 vCPUs (AMD EPYC).", "PBEsol states of a free atom in the DFT code (1 atoms): 39 s on 8 vCPUs (AMD EPYC).", "PBEsol points that settle a minimum, and its search for lower states, in the DFT code (65 atoms): 29 s on one H100.", "PBEsol points that settle a saddle, and its search for lower states, in the DFT code, 2 runs (65 atoms): 22 to 24 s each on one H100.", "RPBE relaxation of a bulk metal in the DFT code (2 atoms): 8 s on 8 vCPUs (AMD EPYC).", "RPBE relaxation of a clean slab, 2 runs (64 atoms): 20 to 102 s each on 16 vCPUs (AMD EPYC, Intel Xeon).", "RPBE single point of a clean slab, with the search for lower states, in the DFT code (64 atoms): 134 s on 16 vCPUs (Intel Xeon).", "RPBE states of a free atom in the DFT code (1 atoms): 31 s on 8 vCPUs (AMD EPYC).", "RPBE points that settle a minimum, and its search for lower states, in the DFT code (65 atoms): 25 s on one H100.", "RPBE points that settle a saddle, and its search for lower states, in the DFT code, 2 runs (65 atoms): 34 to 40 s each on one H100."]}